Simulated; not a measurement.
{"formula": "Ca2NiZn2P3", "space_group": "P6_3/mmc", "property": "electric field gradients and quadrupole couplings", "method": {"name": "r²SCAN", "program": "dft", "known_error": "In our tests on 74 crystals, none a known magnet or with a U, 83 quadrupole couplings lay typically 10% from the measured ones, but small ones can be far off, and in four salts with nearly degenerate d orbitals Fe's Mössbauer splittings were mostly 1.6 to 3 times too large."}, "notes": ["The gradients are for atoms at rest. Vzz is the tensor's principal value of largest size. A coupling is the size of eQVzz/h, for the isotope's tabulated quadrupole moment Q (Stone, IAEA, INDC(NDS)-0833, 2021). A site's number counts its element's sites in the structure's order.", "The gradients are those of the magnetic state, whose order, uneven filling of the orbitals or slight distortion can give a site a gradient or an asymmetry that the structure's symmetry forbids. Where it makes a site's atoms differ, the largest is given. An NQR line leaves out the hyperfine field of that order, which would split it."], "caution": "Some of these results are doubtful; see the notes after them.", "structure": {"cell": {"a": 3.939, "c": 21.951}, "sites": [["Ca", "4e", 0, 0, 0.157], ["Ni", "2c", "1/3", "2/3", 0.25], ["Zn", "4f", "1/3", "2/3", 0.5411], ["P", "2d", "1/3", "2/3", 0.75], ["P", "4f", "1/3", "2/3", 0.0741]], "relaxed_in": "r²SCAN", "starting_structure": "a calculated one, made by putting other elements into a structure from the Materials Project or the Crystallography Open Database and relaxing it with the learned potential PET-OMat"}, "values": {"sites": {"Ca": {"Vzz_1e21_V_per_m2": -0.72, "asymmetry": 0.0, "isotope": "43Ca", "quadrupole_coupling_size_MHz": 0.715, "highest_NQR_line_MHz": 0.153}, "Ni": {"Vzz_1e21_V_per_m2": null}, "Zn": {"Vzz_1e21_V_per_m2": 2.42, "asymmetry": 0.0, "Vzz_axis": "along c (towards a neighbouring P)", "isotope": "67Zn", "quadrupole_coupling_size_MHz": 7.13, "highest_NQR_line_MHz": 2.14}, "P1": {"Vzz_1e21_V_per_m2": -1.12, "asymmetry": 0.0}, "P2": {"Vzz_1e21_V_per_m2": 0.27, "asymmetry": 0.0}}}, "ground_state": {"method": "r²SCAN", "program": "dft", "energy_above_hull_meV_per_atom": 31, "magnetic_order": "ferromagnetic", "kind_of_order_is_decided_in_this_method": false}, "notes_on_the_results": {"notes": ["In 10²¹ V/m², Vzz comes out as −0.36 (asymmetry 0.00) at Ni. That isn't given as a value, since it changes much with the k-points.", "At Ca, P1 and P2, a coarser mesh of k-points may change the gradient by up to a quarter, or by 0.04 × 10²¹ V/m² where it is small.", "The remaining notes are on the crystal's structure and ground state.", "The magnetic order is undecided, since the lowest states are too close to rank with confidence. DFT often gives a metal weak moments that the real one lacks, so this one's may not be real."]}, "run_times": {"this_property": ["r²SCAN single point with electric field gradients, 2 runs (16 atoms, spin-polarised): 26 s (507 k-points) and 43 s (768 k-points) on 16 vCPUs (AMD EPYC)."]}}